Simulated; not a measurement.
{"formula": "Ba6Bi2PTe", "space_group": "P2_1/c", "property": "relaxed structure and formation energy", "method": {"name": "r²SCAN+rVV10", "program": "dft"}, "notes": ["A learned potential took the relaxation's first steps, and DFT finished it. No distortion of lower symmetry was looked for, except any that an order of spins or orbitals brings, so the crystal may be unstable against one.", "The hull is built from a list of measured and predicted phases of these elements, in the same method. Most of those were relaxed by a learned potential and then loosely by DFT, which in a few left the potential's cell as it was.", "Without spin–orbit coupling, which lowers free atoms of Tl, Pb, Bi and Po, the cohesive energy is too high.", "The states at the Fermi level are averaged over about 0.1 eV.", "A label such as Ba1 counts that element's sites, in the structure's order.", "Our list of phases has no other structure of this formula, so none was compared."], "caution": "Some of these results are doubtful; see the notes after them.", "structure": {"cell": {"a": 8.131, "b": 9.285, "c": 14.434, "beta": 123.93}, "sites": [["Ba", "4e", 0.0966, 0.0553, 0.2387], ["Ba", "4e", 0.2317, 0.7002, 0.0687], ["Ba", "4e", 0.3833, 0.1757, 0.0689], ["Bi", "4e", 0.2938, 0.0993, 0.748], ["P", "2a", 0, 0, 0], ["Te", "2d", 0.5, 0, 0.5]], "relaxed_in": "r²SCAN+rVV10", "before_relaxation": {"source": "a calculated one from the Alexandria database", "space_group": "P2_1/c", "cell": {"a": 8.245, "b": 9.332, "c": 14.705, "beta": 124.08}, "sites": [["Ba", "4e", 0.0974, 0.0539, 0.2381], ["Ba", "4e", 0.2343, 0.7015, 0.0688], ["Ba", "4e", 0.3818, 0.1766, 0.0706], ["Bi", "4e", 0.291, 0.0978, 0.7471], ["P", "2a", 0, 0, 0], ["Te", "2d", 0.5, 0, 0.5]]}}, "values": {"formation_energy_eV_per_atom": -1.285, "energy_above_hull_meV_per_atom": 86, "cohesive_energy_eV_per_atom": 3.74, "band_gap_eV": 0.0, "states_at_fermi_level_per_eV_per_atom": 0.29, "unenhanced_sommerfeld_coefficient_mJ_per_K2_per_mol_of_atoms": 0.68, "density_g_per_cm3": 5.14, "volume_Å3_per_atom": 45.21, "magnetic_order": "ferromagnetic", "kind_of_order_is_decided_in_this_method": false, "net_moment_μB_per_formula_unit": 0.98, "formation_energy_with_spin_orbit_eV_per_atom": -1.279, "band_gap_with_spin_orbit_eV": 0.0, "states_at_fermi_level_with_spin_orbit_per_eV_per_atom": 0.29, "dimensions_of_bonding": 3, "is_polar": false, "nearest_neighbours_Å": {"Ba–P": 3.12, "Ba–Te": 3.38, "Ba–Bi": 3.55}, "neighbours": {"Ba1": "1 P at 3.12 Å, 1 Te at 3.38 Å and 2 Bi at 3.55 and 3.59 Å [BaPTeBi₂, with angles of 88 to 139°]", "Ba2": "1 P at 3.19 Å, 1 Te at 3.41 Å and 3 Bi (1 at 3.64, 1 at 3.74 and 1 at 4.27 Å)", "Ba3": "1 P at 3.15 Å, 1 Te at 3.47 Å and 3 Bi (1 at 3.56, 1 at 3.70 and 1 at 4.33 Å)", "Bi": "8 Ba (6 at 3.55 to 3.74 and 2 at 4.27 to 4.33 Å) [1 more Ba at 5.06 Å]", "P": "6 Ba (2 at 3.12, 2 at 3.15 and 2 at 3.19 Å) [PBa₆ octahedron, angles 87 to 93°]", "Te": "6 Ba (2 at 3.38, 2 at 3.41 and 2 at 3.47 Å) [TeBa₆ octahedron, angles 86 to 94°]"}, "lowest_mixture_of_other_formulas": [{"formula": "Ba4Bi2Te", "space_group": "I-42d", "share_of_atoms": 0.525, "formation_energy_eV_per_atom": -1.491, "structure_is_from": "our own calculations"}, {"formula": "Ba5BiP2", "space_group": "I4/mcm", "share_of_atoms": 0.4, "formation_energy_eV_per_atom": -1.207, "structure_is_by_analogy": true}, {"formula": "BaTe", "space_group": "Fm-3m", "share_of_atoms": 0.05, "formation_energy_eV_per_atom": -2.114, "structure_is_from": "the Materials Project"}, {"formula": "Ba", "share_of_atoms": 0.025}], "energy_above_that_mixture_meV_per_atom": 86}, "notes_on_the_results": {"notes": ["The values with spin–orbit coupling rest on a further run, with no atom moved and the spins started along c. All the others leave it out. The coupling's change in the states at the Fermi level is only rough, above all near a band's edge, since its tetrahedra aren't corrected for the bands' curvature. The states vary steeply with energy near the Fermi level, so their average can be far from the density at that level itself.", "A rougher run with slight opposed spins ended close enough in energy to parallel spins that those may not be the lowest, so the kind of order isn't decided.", "The formation energy is relative to bcc Ba, rhombohedral Bi, black P (measured enthalpies usually start from red P or else from white P, which lies higher) and trigonal Te.", "DFT often gives a metal weak moments that the real one lacks, so this one's may not be real.", "It has no gap, as the valence and conduction bands overlap, by at least 0.30 eV.", "With spin–orbit coupling it has no gap, as the valence and conduction bands, of both spins together, overlap by at least 0.03 eV. Without it there is none, as they overlap by at least 0.06 eV. The two overlaps come from different k-points, so a change in them needn't all be the coupling's."], "on_the_method": {"known_error": "On compounds with a large volume per atom in our tests, it missed measured formation enthalpies by 0.06 eV per atom and volumes by 1.7% on average. Its competing phases and elements may have used any of our builds. Put on one zero, their energies agreed within 0.13 meV per atom in nine of ten, but about one magnetic run in fifty ended in another state."}}, "run_times": {"relaxation_and_ground_state": ["The learned potential PET-MAD, first guess at the structure, which DFT may not use (20 atoms): 17 s on 4 vCPUs (AMD EPYC).", "r²SCAN+rVV10 single point, 10 runs (20 atoms): from 9 s (60 k-points, light settings) to 79 s (60 k-points, spin-polarised, light settings) on 16 vCPUs, summing to 4.5 min.", "r²SCAN+rVV10 relaxation, 5 runs (20 atoms): from 32 s (54 k-points, 6 steps) to 70 s (96 k-points, 5 steps) on 16 vCPUs, summing to 4.1 min.", "r²SCAN+rVV10 single point with band energies, 3 runs (20 atoms, 96 k-points, spin-polarised): from 28 s (bands at 5 k-points) to 1.7 min (bands at 98 k-points) on 16 vCPUs (AMD EPYC), summing to 3.0 min.", "r²SCAN+rVV10 single point with density of states (20 atoms, 24 k-points, 192-point k-mesh for the density of states, spin-polarised): 47 s on 16 vCPUs (AMD EPYC).", "r²SCAN+rVV10+SOC single point with density of states (20 atoms, 24 k-points, 192-point k-mesh for the density of states): 2.6 min on 16 vCPUs (AMD EPYC).", "r²SCAN+rVV10+SOC single point with band energies (20 atoms, 24 k-points, bands at 20 k-points): 3.1 min on 16 vCPUs (Intel Xeon).", "Together these used 4.8 vCPU-hours."]}}